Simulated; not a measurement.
{"formula": "MoIr2Si3", "space_group": "Pmc2_1", "property": "relaxed structure and formation energy", "method": {"name": "r²SCAN", "program": "dft", "known_error": "On alloys and other crystals with few anions or none in our tests, it missed measured formation enthalpies by 0.05 eV per atom and volumes by 1.5% on average. Its competing phases and elements may have used any of our builds. Put on one zero, their energies agreed within 0.13 meV per atom in nine of ten, but about one magnetic run in fifty ended in another state."}, "notes": ["A learned potential took the relaxation's first steps, and DFT finished it. No distortion of lower symmetry was looked for, except any that an order of spins or orbitals brings, so the crystal may be unstable against one.", "The values with spin–orbit coupling rest on a further run, with no atom moved. All the others leave it out.", "The hull is built from a list of measured and predicted phases of these elements, in the same method. Most of those were relaxed by a learned potential and then loosely by DFT, which in a few left the potential's cell as it was.", "In our tests the cohesive energies of 22 transition metals missed by 0.4 eV per atom on average, and a compound carries its elements' errors in proportion.", "The states at the Fermi level are averaged over about 0.1 eV.", "A label such as Ir1 counts that element's sites, in the structure's order.", "The formation energy is relative to bcc Mo, fcc Ir and diamond Si.", "Our list of phases has no other structure of this formula, so none was compared."], "values": {"formation_energy_eV_per_atom": -0.529, "energy_above_hull_meV_per_atom": 105, "cohesive_energy_eV_per_atom": 6.18, "band_gap_eV": 0.0, "states_at_fermi_level_per_eV_per_atom": 0.72, "unenhanced_sommerfeld_coefficient_mJ_per_K2_per_mol_of_atoms": 1.69, "density_g_per_cm3": 10.81, "volume_Å3_per_atom": 14.46, "magnetic_order": "none", "formation_energy_with_spin_orbit_eV_per_atom": -0.519, "band_gap_with_spin_orbit_eV": 0.0, "states_at_fermi_level_with_spin_orbit_per_eV_per_atom": 0.69, "dimensions_of_bonding": 3, "is_polar": true, "nearest_neighbours_Å": {"Ir–Si": 2.36, "Mo–Si": 2.5}, "neighbours": {"Mo": "7 Si at 2.50 to 2.72 Å, 3 Ir (1 at 2.89, 1 at 2.94 and 1 at 2.96 Å) and 2 Mo at 3.33 Å", "Ir1": "5 Si (1 at 2.36, 2 at 2.38 and 2 at 2.51 Å), 3 Mo (1 at 2.89, 1 at 2.94 and 1 at 2.96 Å) and 2 Ir at 2.96 Å", "Ir2": "6 Si at 2.37 to 2.65 Å and 4 Ir (2 at 2.76 and 2 at 2.96 Å)", "Si1": "5 Ir (1 at 2.36, 2 at 2.37 and 2 at 2.65 Å), 2 Si at 2.72 Å and 1 Mo at 2.72 Å", "Si2": "2 Ir at 2.38 Å and 4 Mo (2 at 2.50 and 2 at 2.53 Å)", "Si3": "4 Ir (1 at 2.44, 1 at 2.48 and 2 at 2.51 Å), 2 Mo at 2.59 Å and 2 Si at 2.72 Å"}, "lowest_mixture_of_other_formulas": [{"formula": "Ir4Si5", "space_group": "P2_1/m", "share_of_atoms": 0.6, "formation_energy_eV_per_atom": -0.716, "structure_is_from": "the Materials Project"}, {"formula": "Mo5Si3", "space_group": "I4/mcm", "share_of_atoms": 0.267, "formation_energy_eV_per_atom": -0.399, "structure_is_from": "the Materials Project"}, {"formula": "IrSi", "space_group": "Pnma", "share_of_atoms": 0.133, "formation_energy_eV_per_atom": -0.731, "structure_is_from": "the Materials Project"}], "energy_above_that_mixture_meV_per_atom": 105}, "structure": {"cell": {"a": 3.433, "b": 9.272, "c": 5.45}, "sites": [["Mo", "2a", 0, 0.1028, 0], ["Ir", "2a", 0, 0.2159, 0.4951], ["Ir", "2b", 0.5, 0.4757, 0.4967], ["Si", "2a", 0, 0.3787, 0.8286], ["Si", "2b", 0.5, 0.0689, 0.6634], ["Si", "2b", 0.5, 0.284, 0.1797]], "relaxed_in": "r²SCAN", "before_relaxation": {"source": "a calculated one from the Alexandria database", "space_group": "Pmc2_1", "cell": {"a": 3.473, "b": 9.296, "c": 5.467}, "sites": [["Mo", "2a", 0, 0.1026, 0], ["Ir", "2a", 0, 0.2154, 0.4951], ["Ir", "2b", 0.5, 0.4751, 0.5009], ["Si", "2a", 0, 0.3788, 0.8307], ["Si", "2b", 0.5, 0.0691, 0.6635], ["Si", "2b", 0.5, 0.2825, 0.1818]]}}, "notes_on_the_results": {"notes": ["No lower state came from starting with parallel or opposed spins."]}, "run_times": {"relaxation_and_ground_state": ["The learned potential PET-MAD, first guess at the structure, which DFT may not use (12 atoms): 12 s on 4 vCPUs (AMD EPYC).", "r²SCAN single point, 8 runs (12 atoms): from 11 s (180 k-points, light settings) to 61 s (504 k-points) on 4 vCPUs (Intel Xeon), summing to 4.2 min.", "r²SCAN single point, 5 runs (spin-polarised, light settings): from 8 s (12 atoms, 180 k-points) to 28 s (24 atoms, 96 k-points) on 16 vCPUs, summing to 92 s.", "r²SCAN relaxation, 2 runs (12 atoms): 12 s (504 k-points, 5 steps) and 23 s (210 k-points, 7 steps) on 16 vCPUs.", "r²SCAN single point with band energies (12 atoms, 240 k-points, bands at 240 k-points): 24 s on 16 vCPUs (Intel Xeon).", "r²SCAN single point with density of states (12 atoms, 162 k-points, 1,296-point k-mesh for the density of states): 9 s on 16 vCPUs (AMD EPYC).", "r²SCAN+SOC single point with density of states (12 atoms, 162 k-points, 1,296-point k-mesh for the density of states): 67 s on 16 vCPUs (Intel Xeon).", "Together these used 78 vCPU-minutes."]}}